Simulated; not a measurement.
{"formula": "Y2RuIr", "space_group": "P4/mmm", "property": "Bader charges", "method": {"name": "r²SCAN, with Bader's analysis of the density", "program": "our DFT code", "known_error": "In our tests on over 100 crystals, our DFT code's and VASP's mean charges of an element differed by 0.01 e in the median, and by about 0.3 e at most, in perchlorates, where our DFT code's match a calculation with all the electrons."}, "notes": ["A Bader charge is not an oxidation state: in a salt it's usually smaller, and in an alloy it also counts how the atoms share the space.", "Our own script averages the atoms' charges, and gives any maximum of the density on a bond between two like atoms of a non-metal or metalloid to those atoms.", "Electrons between the atoms, as in an electride, count as an atom's unless the density has a maximum there.", "The values leave out spin–orbit coupling."], "caution": "The crystal's structure or ground state is in some doubt; see the notes after the results.", "structure": {"cell": {"a": 3.407, "c": 6.788}, "sites": [["Y", "2g", 0, 0, 0.2477], ["Ru", "1c", 0.5, 0.5, 0], ["Ir", "1d", 0.5, 0.5, 0.5]], "relaxed_in": "r²SCAN", "starting_structure": "a calculated one from the Alexandria database"}, "values": {"mean_charges_e": {"Y": 1.6, "Ru": -1.48, "Ir": -1.72}, "mean_basin_volumes_Å3": {"Y": 13.9, "Ru": 24.5, "Ir": 26.4}}, "ground_state": {"method": "r²SCAN", "program": "our DFT code", "energy_above_hull_meV_per_atom": 52, "magnetic_order": "none"}, "notes_on_the_results": {"notes": ["The remaining notes are on the crystal's structure and ground state.", "Another structure of this formula, one from the Materials Project in space group Fm-3m, lies 21 meV per atom below the crystal."]}, "run_times": {"this_property": ["Our DFT code, r²SCAN single point with Bader charges (4 atoms, 2,700 k-points): 29 s on 4 vCPUs (Intel Xeon)."]}}